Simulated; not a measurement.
{"formula": "Pb4Zr3TiO12", "space_group": "Cm", "property": "infrared spectrum", "method": {"name": "r²SCAN, from the harmonic vibrations at Γ and the Born charges", "program": "dft", "known_error": "In our tests of r²SCAN on 200 measured infrared and Raman lines of 41 crystals, half of the frequencies were within 1.6% and nine in ten within 7%, soft ones worst, but no intensity was compared with a measurement."}, "notes": ["By symmetry, the optical modes are 31A′ + 26A″, seen in both Raman and infrared spectra.", "Only a few kinds of bond are examined in naming a mode's motion, so it may also stretch others.", "The lines are at their harmonic, transverse frequencies. Stability away from Γ wasn't calculated. Intensities are areas, averaged over directions and for a mole of the formula as it's written. A relative one has the largest as 100. Brackets give the direction of the field that is absorbed. Only the main shares of the kinetic energy are given.", "r²SCAN can greatly overstate the polar distortion of a salt of Pb or Bi, and the frequencies and the static permittivity may then be well off.", "The values leave out spin–orbit coupling.", "The remaining notes are on the crystal's structure and ground state.", "In a wide-gap oxide of Ti, V, Nb, Ta, Mo or W, the gap in r²SCAN is typically 0 to 15% below the measured edge of absorption, by our tests.", "With spin–orbit coupling a gap in r²SCAN is usually too narrow, so it needn't be nearer the real one than the gap without."], "caution": "Some of these results are doubtful; see the notes after them.", "values": {"infrared_active_lines": 57, "strongest_line_cm-1": 265, "its_intensity_km_per_mol": 2504, "total_intensity_km_per_mol": 28512, "highest_polar_longitudinal_frequency_cm-1": 779, "lines": [{"frequency_cm-1": 27, "symmetry": "A″ (∥ b)", "relative_intensity": 0, "raman_active": true, "kinetic_energy": "Pb 91%"}, {"frequency_cm-1": 34, "symmetry": "A′ (⊥ b)", "relative_intensity": 0, "raman_active": true, "kinetic_energy": "Pb 92%"}, {"frequency_cm-1": 38, "symmetry": "A″ (∥ b)", "relative_intensity": 0, "raman_active": true, "kinetic_energy": "Pb 87%"}, {"frequency_cm-1": 56, "symmetry": "A′ (⊥ b)", "relative_intensity": 0, "raman_active": true, "kinetic_energy": "Pb 99%"}, {"frequency_cm-1": 69, "symmetry": "A′ (⊥ b)", "relative_intensity": 0, "raman_active": true, "kinetic_energy": "Pb 96%"}, {"frequency_cm-1": 70, "symmetry": "A″ (∥ b)", "relative_intensity": 0, "raman_active": true, "kinetic_energy": "Pb 84%"}, {"frequency_cm-1": 76, "symmetry": "A″ (∥ b)", "relative_intensity": 1, "raman_active": true, "kinetic_energy": "O 76%, Pb 21%"}, {"frequency_cm-1": 80, "symmetry": "A′ (⊥ b)", "relative_intensity": 23, "raman_active": true, "kinetic_energy": "Pb 75%, O 15%"}, {"frequency_cm-1": 83, "symmetry": "A′ (⊥ b)", "relative_intensity": 34, "raman_active": true, "kinetic_energy": "Pb 62%, O 23%"}, {"frequency_cm-1": 84, "symmetry": "A″ (∥ b)", "relative_intensity": 62, "raman_active": true, "kinetic_energy": "O 43%, Pb 37%, Zr 18%"}, {"frequency_cm-1": 90, "symmetry": "A′ (⊥ b)", "relative_intensity": 10, "raman_active": true, "kinetic_energy": "Pb 72%"}, {"frequency_cm-1": 92, "symmetry": "A″ (∥ b)", "relative_intensity": 1, "raman_active": true, "kinetic_energy": "Pb 73%, Zr 17%"}, {"frequency_cm-1": 129, "symmetry": "A″ (∥ b)", "relative_intensity": 2, "raman_active": true, "kinetic_energy": "Zr 61%, O 29%"}, {"frequency_cm-1": 131, "symmetry": "A′ (⊥ b)", "relative_intensity": 2, "raman_active": true, "kinetic_energy": "Zr 57%, O 29%"}, {"frequency_cm-1": 132, "symmetry": "A′ (⊥ b)", "relative_intensity": 1, "raman_active": true, "kinetic_energy": "Zr 58%, O 20%, Pb 19%"}, {"frequency_cm-1": 133, "symmetry": "A″ (∥ b)", "relative_intensity": 0, "raman_active": true, "kinetic_energy": "Zr 51%, O 22%, Pb 22%"}, {"frequency_cm-1": 147, "symmetry": "A′ (⊥ b)", "relative_intensity": 8, "raman_active": true, "kinetic_energy": "Zr 47%, Pb 33%, O 16%"}, {"frequency_cm-1": 171, "symmetry": "A′ (⊥ b)", "relative_intensity": 15, "raman_active": true, "kinetic_energy": "O 36%, Zr 36%, Ti 25%"}, {"frequency_cm-1": 174, "symmetry": "A″ (∥ b)", "relative_intensity": 0, "raman_active": true, "kinetic_energy": "O 91%"}, {"frequency_cm-1": 197, "symmetry": "A′ (⊥ b)", "relative_intensity": 36, "raman_active": true, "kinetic_energy": "O 76%, Zr 22%"}, {"frequency_cm-1": 199, "symmetry": "A″ (∥ b)", "relative_intensity": 10, "raman_active": true, "kinetic_energy": "O 72%, Zr 19%"}, {"frequency_cm-1": 213, "symmetry": "A″ (∥ b)", "relative_intensity": 82, "raman_active": true, "kinetic_energy": "O 51%, Zr 44%"}, {"frequency_cm-1": 221, "symmetry": "A″ (∥ b)", "relative_intensity": 2, "raman_active": true, "kinetic_energy": "O 81%"}, {"frequency_cm-1": 222, "symmetry": "A″ (∥ b)", "relative_intensity": 70, "raman_active": true, "kinetic_energy": "O 65%, Zr 28%"}, {"frequency_cm-1": 223, "symmetry": "A′ (⊥ b)", "relative_intensity": 78, "raman_active": true, "kinetic_energy": "O 63%, Zr 31%"}, {"frequency_cm-1": 231, "symmetry": "A′ (⊥ b)", "relative_intensity": 30, "raman_active": true, "kinetic_energy": "O 37%, Zr 36%, Ti 21%"}, {"frequency_cm-1": 237, "symmetry": "A″ (∥ b)", "relative_intensity": 2, "raman_active": true, "kinetic_energy": "O 84%"}, {"frequency_cm-1": 238, "symmetry": "A′ (⊥ b)", "relative_intensity": 2, "raman_active": true, "kinetic_energy": "O 82%"}, {"frequency_cm-1": 251, "symmetry": "A′ (⊥ b)", "relative_intensity": 8, "raman_active": true, "kinetic_energy": "O 67%, Zr 24%"}, {"frequency_cm-1": 265, "symmetry": "A″ (∥ b)", "relative_intensity": 13, "raman_active": true, "kinetic_energy": "O 62%, Zr 29%"}, {"frequency_cm-1": 265, "symmetry": "A′ (⊥ b)", "relative_intensity": 100, "raman_active": true, "kinetic_energy": "O 75%, Zr 17%"}, {"frequency_cm-1": 274, "symmetry": "A′ (⊥ b)", "relative_intensity": 23, "raman_active": true, "kinetic_energy": "O 91%"}, {"frequency_cm-1": 282, "symmetry": "A″ (∥ b)", "relative_intensity": 3, "raman_active": true, "kinetic_energy": "O 83%"}, {"frequency_cm-1": 286, "symmetry": "A′ (⊥ b)", "relative_intensity": 51, "raman_active": true, "kinetic_energy": "O 93%"}, {"frequency_cm-1": 290, "symmetry": "A″ (∥ b)", "relative_intensity": 3, "raman_active": true, "kinetic_energy": "O 98%"}, {"frequency_cm-1": 294, "symmetry": "A″ (∥ b)", "relative_intensity": 4, "raman_active": true, "kinetic_energy": "O 90%"}, {"frequency_cm-1": 302, "symmetry": "A′ (⊥ b)", "relative_intensity": 1, "raman_active": true, "kinetic_energy": "O 94%"}, {"frequency_cm-1": 312, "symmetry": "A″ (∥ b)", "relative_intensity": 3, "raman_active": true, "kinetic_energy": "O 97%"}, {"frequency_cm-1": 313, "symmetry": "A′ (⊥ b)", "relative_intensity": 0, "raman_active": true, "kinetic_energy": "O 86%"}, {"frequency_cm-1": 331, "symmetry": "A′ (⊥ b)", "relative_intensity": 55, "raman_active": true, "kinetic_energy": "O 62%, Ti 36%"}, {"frequency_cm-1": 337, "symmetry": "A″ (∥ b)", "relative_intensity": 9, "raman_active": true, "kinetic_energy": "O 60%, Ti 20%, Zr 16%"}, {"frequency_cm-1": 361, "symmetry": "A′ (⊥ b)", "relative_intensity": 8, "raman_active": true, "kinetic_energy": "O 54%, Zr 27%, Ti 17%"}, {"frequency_cm-1": 430, "symmetry": "A′ (⊥ b)", "relative_intensity": 0, "raman_active": true, "kinetic_energy": "O 99%"}, {"frequency_cm-1": 437, "symmetry": "A″ (∥ b)", "relative_intensity": 0, "raman_active": true, "kinetic_energy": "O 78%, Zr 16%"}, {"frequency_cm-1": 448, "symmetry": "A′ (⊥ b)", "relative_intensity": 2, "raman_active": true, "kinetic_energy": "O 70%, Ti 18%"}, {"frequency_cm-1": 473, "symmetry": "A″ (∥ b)", "relative_intensity": 38, "raman_active": true, "kinetic_energy": "O 96%", "motion": "stretches Ti–O"}, {"frequency_cm-1": 480, "symmetry": "A′ (⊥ b)", "relative_intensity": 47, "raman_active": true, "kinetic_energy": "O 95%", "motion": "stretches Ti–O"}, {"frequency_cm-1": 512, "symmetry": "A′ (⊥ b)", "relative_intensity": 44, "raman_active": true, "kinetic_energy": "O 95%"}, {"frequency_cm-1": 514, "symmetry": "A′ (⊥ b)", "relative_intensity": 53, "raman_active": true, "kinetic_energy": "O 95%"}, {"frequency_cm-1": 515, "symmetry": "A″ (∥ b)", "relative_intensity": 47, "raman_active": true, "kinetic_energy": "O 95%"}, {"frequency_cm-1": 540, "symmetry": "A″ (∥ b)", "relative_intensity": 52, "raman_active": true, "kinetic_energy": "O 95%"}, {"frequency_cm-1": 567, "symmetry": "A′ (⊥ b)", "relative_intensity": 51, "raman_active": true, "kinetic_energy": "O 95%"}, {"frequency_cm-1": 567, "symmetry": "A″ (∥ b)", "relative_intensity": 2, "raman_active": true, "kinetic_energy": "O 82%", "motion": "stretches Ti–O"}, {"frequency_cm-1": 587, "symmetry": "A′ (⊥ b)", "relative_intensity": 43, "raman_active": true, "kinetic_energy": "O 89%", "motion": "stretches Ti–O"}, {"frequency_cm-1": 714, "symmetry": "A′ (⊥ b)", "relative_intensity": 2, "raman_active": true, "kinetic_energy": "O 95%", "motion": "stretches Ti–O"}, {"frequency_cm-1": 718, "symmetry": "A″ (∥ b)", "relative_intensity": 1, "raman_active": true, "kinetic_energy": "O 96%"}, {"frequency_cm-1": 779, "symmetry": "A′ (⊥ b)", "relative_intensity": 0, "raman_active": true, "kinetic_energy": "O 99%"}]}, "structure": {"cell": {"a": 11.717, "b": 11.62, "c": 4.187, "beta": 91.04}, "sites": [["Pb", "2a", 0, 0, 0], ["Pb", "2a", 0.4882, 0, 0.0007], ["Pb", "4b", 0.2388, 0.2431, 0.9941], ["Zr", "2a", 0.7169, 0, 0.5518], ["Zr", "4b", 0.4684, 0.2524, 0.5506], ["Ti", "2a", 0.2217, 0, 0.5313], ["O", "2a", 0.2031, 0, 0.1003], ["O", "2a", 0.697, 0, 0.0725], ["O", "4b", 0.0772, 0.3811, 0.5991], ["O", "4b", 0.085, 0.1171, 0.6028], ["O", "4b", 0.324, 0.1224, 0.5955], ["O", "4b", 0.3277, 0.3656, 0.5997], ["O", "4b", 0.4475, 0.2468, 0.0699]], "relaxed_in": "r²SCAN", "starting_structure": "a calculated one from the Open Quantum Materials Database"}, "ground_state": {"method": "r²SCAN", "program": "dft", "energy_above_hull_meV_per_atom": 34, "magnetic_order": "none"}, "notes_on_the_results": {"notes": ["The second strongest line, at 213 cm⁻¹, is 82% as strong as the strongest, so a small error could make them change places.", "The Born charges, as means over directions and each element's atoms, are 3.38 for Pb, 5.81 for Zr, 5.25 for Ti and −3.02 for O. A line's dipole needn't follow from the mean Born charges, since their principal values run from −4.77 to −1.82 for O."]}, "run_times": {"this_property": ["r²SCAN DFPT Γ-point phonons, permittivity and Born charges with their ground state (20 atoms, 40 k-points, further k-points of its own for the field's response): 85 s on 16 vCPUs (AMD EPYC)."]}}